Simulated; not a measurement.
{"film": "RuAl", "face": "RuAl(110)", "precursor": "[RuCl2(CO)3]2", "co_reactants": ["AlH3(N(CH3)3)"], "about": "A calculated cycle of thermal atomic layer deposition (ALD), in growth on one face of the film itself, so it says nothing of nucleation on another material. Its values are calculated, and use a measurement only where they say so. The precursor and the process may never have been tried, and volatility wasn't calculated. * marks an adsorbed species, (g) a gas and (s) a solid. Formulas show which atoms are joined, and no multiple bonds.", "caveat": "In rev-vdW-DF2's tests of this slab with Cl, CO and an adatom, a finer k-mesh than the energies' moved an energy of adsorption by up to 0.007 eV (0.4%), a wider cell (where the site was the same) by 0.01 eV (0.6%), and more held layers by 0.05 eV (2.7%), where the percentages are of those energies' mean size. The clean slab has no moment in rev-vdW-DF2, but r²SCAN+rVV10 has a magnetic state that is 1 meV an atom lower, which isn't used.", "series": ["Thermal ALD on RuAl(110) with AlH3(N(CH3)3), in which the metal's precursor changes", "Thermal ALD on RuAl(110) from [RuCl2(CO)3]2, in which the co-reactant changes", "Thermal ALD from [RuCl2(CO)3]2 and AlH3(N(CH3)3), in which the film or its face changes"], "conditions": "[RuCl2(CO)3]2 at 10 Pa for 2 s, then AlH3(N(CH3)3) at 100 Pa for 10 s, each followed by 5 s in vacuum. Single RuCl2(CO)3 units are in equilibrium with larger molecules, which are taken to land as such units with no barrier.", "method": {"slab": "The slab was cut from the crystal at rev-vdW-DF2's lattice (a = 2.993 Å), and is 6.3 Å thick, with its lowest 50% of atoms held and Al and Ru outermost. In rev-vdW-DF2 its surface energy is 42% above that of the lowest face that was tried, (100), at chemical potentials midway between those of the film's equilibria with its two neighbouring solids.", "dft": "Plane-wave PAW DFT in our DFT code. Each adsorbed fragment and each step was calculated alone on a slab about 11 to 14 Å wide. Learned potentials proposed poses and paths, and rev-vdW-DF2 gave the structures and the adsorbates' harmonic vibrations. r²SCAN+rVV10, optB88-vdW and RPBE are single points on those. optB88-vdW is close kin to rev-vdW-DF2, so their agreement shows little. RPBE has no dispersion, and can leave a molecule unbound on those structures, which acts as a false barrier to its landing, so its kinetics means little for bulky precursors. r²SCAN+rVV10 would make this slab a magnet, so for states with a moment it ran without spin, and rev-vdW-DF2's change with spin was added. ", "network": "The steps were listed by rule: the loss of each ligand, the scissions of small fragments, chosen transfers of H and of ligands, and the ways to volatile products. A step outside that list may be faster. A metal complex or silane that any of our cycles doses is taken only in the pose in which it lands, even where a step makes it on the face. Some have a form that is lower by 0.2 to about 2 eV, so such a step can be far too slow. A larger ligand breaks down only by the one or two routes that a rough search with the learned potential PET-MAD found easiest, and takes H in one order. That choice matters: for one Ru precursor, adding other cycles' carbon fragments cut the growth 7 to 600 times, and the precursor's own deposition thousands of times. The co-reactant by itself runs on all this cycle's steps, which depend on the precursor's ligands, so its own deposit, and whether growth counts as self-limited, can differ greatly between cycles on one face.", "rates": "Harmonic transition-state theory, on the adsorbates' own modes less a saddle's lowest, with those under 50 cm⁻¹ raised to that, and ideal gases with their full entropy. There's no tunnelling, and equivalent paths count once. Diffusion and a molecule's landing in its adsorbed state are assumed to have no barrier. An atom joins or leaves a solid, with no barrier, as a bare adatom. On a flat face a lone one usually lies well above the solid, so the last ligand may leave more easily at a real step or island. A metal atom can also do so with one of the face's O, as at a kink, and in a further run with one halogen. Either can give etching, which may or may not be real. Where DFT's layers of a compound film's own elements, or of Al or Zn, gather into islands, atoms also pass straight between those and the solids, which can speed etching as well as growth, though a step's values are a lone adatom's. Other atoms first have to leave theirs.", "simulation": "Our own mean-field rate equations, with 15 sites a nm² and nothing fitted to measurements, ran from the clean face for up to 100 cycles. Residues can go on building up for thousands, so even a growth that isn't marked as still changing may later fall, or stop. By-products never return, one with a metal, Si or B but no C or H leaves no faster than its vapour pressure in that functional allows (where it isn't also a reactant, and the calculated solids and 100 Pa of O2 can make it up; RPBE's is often many powers of ten above the others', and can give false etching), and the face keeps its structure. In a cycle, residues stay on top and block the face, and a solid that their chemical potentials favour is only noted. The precursor was also run by itself, on the steps that all its cycles on this face share, and once more with its metal's carbides, nitrides, oxides and phosphides free to grow and one atomic layer of the film within reach. Any carbon of its own can also become graphite, with no barrier, in a third such run, and in no other. In those three its own O, and its N except on a nitride, are crowded as its other fragments are. No other solid has a surface of its own, so the model can miss the growth of an oxide that ends a real window. The cycles ended sooner only where they repeated exactly, or were very slow to integrate. Any others are marked as still changing if their deposit varied by over 5% plus 0.005 atoms a nm² in the last 30, unless they swing. A swing's mean can depend on the time steps. The metal and each calculated compound of the film's two elements can grow, with no barrier to nucleation or to mixing, though a bare metal atom reaches a compound only through its pure solid, and one atomic layer of the earlier film can react in each cycle, or in the whole of a reactant's run by itself. Many windows rest on that depth. Bare foreign adatoms that are under 1e-20 a site name no solid, unless the face also holds islands of them, or bare carbon chains. A gas whose solids weren't calculated is assumed to have another halide's vapour pressure: RuCl3 takes RuI3's. In rev-vdW-DF2 at 300 °C, 37 pairs of one metal's like chlorides, bromides and iodides, of which at least one was under 100 Pa, differed by a mean 0.8 powers of ten (6% of the free energy of vaporisation), and Mo's and Rh's fluorides by up to 4.", "crowding": "A fragment's binding weakens as in DFT's layers of it, or of one with the same two or more atoms other than H, and steeply beyond the densest, which a small cell can make too sharp for a large ligand. Any other, and NH3, is raised by the layer's spreading pressure times its van der Waals footprint, and if it's volatile by at most its binding. Any attraction in DFT's layers is left out, unless single atoms gather into islands. A gas with a calculated vapour pressure counts as volatile above 1e-4 Pa, a sharp switch that can itself start or stop the growth. Only this cycle's own layers lend their curves, so another cycle on this face may crowd the same fragment differently. A molecule that may lie on top of the layer takes almost no room, so one that evaporates slowly can pile up past a layer. A metal complex's saddle is raised as its reactants are, and any other by the mean of its two sides. There are no hydrogen bonds between unlike species, so NH3 and H2O are hindered too much. In 5678 of our rev-vdW-DF2 calculations of a fragment or a saddle in a layer of another, made after this rule was chosen, the mean rise was 0.52 eV, and 0.80 eV by this rule, whose mean error was 0.50 eV (77% of the rises' mean size). 40% of those layers were of O, CO, Cl or F, and 75% on pure metals. A full layer can jam, since a step's products need their whole size in it, which can give a false lack of growth. Growth can be very sensitive to those sizes: making one residue 7% smaller cut one cycle's a hundredfold, and giving fragments that differ only in H their own sizes, in place of one, moved some onsets by over 200 K, in several functionals alike. The model also assumes that H crowds only H, that bare metal atoms crowd only each other, that a co-reactant's own O, N, halogen, Si, B, Al or Zn species crowd only each other (but for O beside a halide or oxide precursor), and that all the rest crowd each other. In DFT's layers those groups do crowd each other. The assumption stands in for a real layer's defects and for reactions on top of it, so the groups' amounts can add up to more than a real face holds. One further run has a single group. Where a layer was calculated in two cells, and its lone fragment binds more strongly in the wider one than in the narrower, that gain is left out, as is any smaller repulsion. Once off its Al, the alane's amine is crowded with the precursor's residues, on its own layer's curve, but is raised by at most its binding."}, "checks_against_measurements": ["This model missed our pass mark against published processes (70% of each outcome right, and temperatures within 50 K, better than guessing their median and 75% in order). So did an earlier version, whose cases guided its changes. It ran at its own doses, on flat faces, and is fitted to no case, but wasn't built blind to any. Growth counted, self-limited or not, at any temperature that the paper tried, unless one foreign solid stayed favoured. The figures are rev-vdW-DF2's. Its new cases are too few for a pass. Of 6 processes that grew the metal, it grew it in 3, but all of those are just old cases with one more dose. In 6 that grew an oxide or a nitride, it grew no metal, but nothing else either. For 7 precursors, its temperatures of decomposition were a mean 219 K from the published ones (42% of the absolute temperature; +162 K with its sign), or 120 K (23%; +40 K) if their carbon can become graphite, against 85 K for guessing their median. Many of the published ones are only upper bounds, and one is disputed. On the old cases, which are no test of the changes, it grew the metal in 19 of the 24 that did (RPBE in 4, and rev-vdW-DF2 in 2 if every adsorbate crowds every other), and wrongly in 3 of the 11 that didn't. It was off by 78 K (16%; +58 K) in 18 lowest reported temperatures of growth, against 47 K for guessing, and by 267 K (50%; +255 K) in 8 of decomposition, or 126 K (24%; +37 K) with graphite, against 86 K. Temperatures outside 50 to 650 °C count as those ends, and without graphite 9 of the 15 precursors didn't decompose below 650 °C. Most of the processes that grew the metal burn the ligands of Ru, Rh or Ir, and none confirms the model's growth from a chloride, or of a silicide or an aluminide.", "The model also missed our pass mark on published processes for Co, Cu, Ni, Pt, W and four nitrides, with no silicide or aluminide among them. They were listed beforehand, but the model was then changed after runs on closely related cycles, and a few weren't calculated. In rev-vdW-DF2 it grew the metal in 13 of 15 that did (7 if every adsorbate crowds every other, and 4 in RPBE), though two of those were only a Cu precursor's own decomposition. The count stayed at 13 until more of nitrogen's steps were added, which made it 14, but that came after these results had been seen, so the gain is no test. It grew the metal in just 2 of 12 more that had been set aside as poorer tests. It grew a conducting nitride in 2 of 10 that did, and only from 450 °C. Of 28 that gave an oxide, another nitride or nothing, it wrongly grew the conductor in 11 (4 with that crowding), and nothing in 14. With O₂ or O₃ as the only co-reactant, all 12 processes of Co, Cu, Ni and W really gave oxides, but it gave the metal in 7. It was off by a mean 122 K (23% of the absolute temperature; +89 K with its sign) in 11 lowest reported temperatures of growth, most of all on the nitrides, against 79 K for guessing their median. In 11 temperatures of decomposition, many only bounds and none on Cu or Ni, it was off by 264 K (51%; +264 K), or 135 K (26%; +84 K) with graphite, against 66 K. Those figures count as 650 °C the 2 that didn't grow below that, and the 7 that didn't decompose (1 with graphite).", "Against the tabulated enthalpies of 26 whole reactions of 12 precursors (halides, carbonyls and RuO₄), for each molecule of precursor, the mean absolute error was 1.57 eV (47% of the mean size) in rev-vdW-DF2, 1.59 (47%) in r²SCAN+rVV10, 1.94 (57%) in optB88-vdW and 1.76 (52%) in RPBE. Every one was too far uphill in every method, so the methods' spread doesn't show this error. VASP repeated three of them in all but RPBE, and was a further 0.05 to 0.36 eV uphill (2% to 13% of the error). In rev-vdW-DF2, 93 differences between them of over 0.3 eV (5.1 on average) were 15% off, and 95% had the right sign. So rev-vdW-DF2 missed our pass mark (0.5 eV and 15%). For 3 that burn two precursors' ligands, the mean absolute error was 5.53 eV (8.9% of the mean size) in rev-vdW-DF2, 4.46 (7.1%) in r²SCAN+rVV10, 5.67 (9.1%) in optB88-vdW and 4.88 (7.8%) in RPBE. So rev-vdW-DF2 missed our pass mark (the same).", "Against 15 barriers of small molecules on Ru, Rh, Ir and NiAl, derived from measurements (three are those of functionals that match molecular beams, one of them RPBE), the mean absolute error was 0.41 eV (46% of the mean size) in rev-vdW-DF2, 0.50 (55%) in r²SCAN+rVV10, 0.35 (39%) in optB88-vdW and 0.16 (18%) in RPBE. On average rev-vdW-DF2 put the 7 from the gas 0.56 eV (77%) too low, the 5 splittings on the surface 0.29 eV (31%) too low and the 3 recombinations 0.28 eV (22%) too high. In rev-vdW-DF2, 29 differences between them of over 0.2 eV (0.87 on average) were 58% off, and 86% had the right sign. So rev-vdW-DF2 missed our pass mark (0.2 eV and 25%, with differences under 50% off and 85% right in sign). RPBE met it. Trends between faces are barely tested. No measured case had a halogen, a precursor or a large ligand, or was on Mo or a silicide.", "Against 9 binding energies of H, O and small molecules on Ru, Rh and Ir, derived from measurements, the mean absolute error was 0.33 eV (29% of the mean size) in rev-vdW-DF2, 0.49 (43%) in r²SCAN+rVV10, 0.33 (29%) in optB88-vdW and 0.29 (25%) in RPBE. In rev-vdW-DF2, all of them were too strong. RPBE's error is mostly that of NH₃ and two alkanes, which it binds too weakly or not at all. In rev-vdW-DF2, 7 differences between them of over 0.2 eV (0.61 on average) were 25% off, and 100% had the right sign. So rev-vdW-DF2 missed our pass mark (0.2 eV and 25%, with differences under 50% off and 85% right in sign). Trends between faces are barely tested. No measured case had a halogen, a precursor or a large ligand, or was on Mo or a compound."], "this_network": {"fragments": 92, "steps": {"with a saddle": 145, "with no saddle on their lowest proposed path": 1, "with an estimated top": 6, "dropped, since a fragment of theirs falls apart by itself": 2}, "layers": 21}, "how_steps_are_given": "Each functional's list is the reaction energy and the barrier (electronic, in eV), and log10 of the rate constant per second at 200, 300 and 400 °C. All are for the bare face, and count from reactants that lie apart, so crowding changes them. A rate is the constant times each reactant's coverage, and a landing's is for one site at its dose's pressure. The bonds and the prefactor are rev-vdW-DF2's, and the prefactor goes with the electronic barrier at 300 °C. The lists of fastest steps rank only scissions, chosen transfers and desorption, and not additions or most other reverse steps, which may be faster.", "cycle": {"simulation": "rev-vdW-DF2's at 100 °C", "outcome": "the cycles deposit an excess of the co-reactant's metal, off the film's composition, with solid Al2O3 favoured; a dose converts or removes nearly all of the main solid within reach, so the amounts may depend on that assumed depth; the co-reactant by itself, from the clean face, goes on depositing its own metal", "its mean cycle's balance for each Ru atom, to two figures, without traces but with side reactions, which an endless supply of gas can make huge": "0.5 [RuCl2(CO)3]2(g) + 430 AlH3(N(CH3)3)(g) → 0.02 Ru4Al13(s) + 0.92 RuAl6(s) + 420 Al(s) + AlHCl2(g) + 430 N(CH3)3(g) + 3 CO(g) + 640 H2(g)", "doubt": "For its gases to leave at 100 °C, the model's crowding has to weaken their binding: AlHCl2's by at least 1.5 eV. On a real face they may stay, or react in another way.", "route": "One closed route along that cycle's net flows, for one unit of RuAl6. Others run beside it, so its net reaction needn't be the balance.", "net": {"reaction": "1/2 [RuCl2(CO)3]2(g) + 7 AlH3(N(CH3)3)(g) → RuAl6(s) + AlHCl2(g) + 7 N(CH3)3(g) + 3 CO(g) + 10 H2(g)", "electronic energy, and free energy at 200, 300 and 400 °C with each gas at 1 bar, in eV": {"rev-vdW-DF2": [-0.59, -9.38, -11.07, -12.77], "r²SCAN+rVV10": [-0.35, -9.14, -10.83, -12.53], "optB88-vdW": [0.6, -8.2, -9.88, -11.58], "RPBE": [-2.64, -11.44, -13.13, -14.83]}, "agreement": "The functionals agree on the sign at 300 °C, where they differ by up to 3.25 eV, or 29% of its mean size.", "by_other_methods": {"about": "Enthalpy at 298 K, partly from measurement. The gases and the solid's free atoms are in each method, in Gaussians, with rev-vdW-DF2's vibrations. The atoms condense by their elements' measured enthalpies of sublimation (CRC Handbook, 2000), and a compound forms from its elements in rev-vdW-DF2. It has no spin–orbit coupling, whose lowering of a heavy atom would put deposition further downhill. No rate or simulation uses it. Against the tabulated enthalpies of 12 reductions of gaseous halides and oxides by H₂, the mean absolute error was 0.46 eV (20% of the mean size) in ωB97M-V, 0.55 (23%) in ωB97M(2) and 0.35 (15%) in CCSD(T). So ωB97M-V missed our pass mark (0.5 eV and 15%). On the 26 reactions by which the slabs' methods were checked, the mean absolute error was 0.72 eV (21% of the mean size) in ωB97M-V, 0.85 (25%) in ωB97M(2) and 0.32 (9.4%) in CCSD(T). On the 3 that burn ligands, the mean absolute error was 1.68 eV (2.7% of the mean size) in ωB97M-V, 1.68 (2.7%) in ωB97M(2) and 0.32 (2.1%) in CCSD(T) (on the 1 that gave a value). No scored case had Rh or Ir.", "enthalpy_at_25_°C_eV": {"CCSD(T)": -1.07, "ωB97M-V": -1.02, "ωB97M(2)": -0.25}}}, "doses": [{"dose": "[RuCl2(CO)3]2", "sum": "1/4 RuAl6(s) + 1/2 [RuCl2(CO)3]2(g) + 3 CO* + H* → 1/4 RuAl2(s) + Ru(CO)3* + AlHCl2(g) + 3 CO(g)", "steps": [{"step": "[RuCl2(CO)3]2(g) → 2 RuCl2(CO)3*", "times": "1/2", "rev-vdW-DF2": [-7.92, 0.0, 3.6, 3.4, 2.5], "r²SCAN+rVV10": [-9.01, 0.0, 3.6, 3.5, 3.3], "optB88-vdW": [-7.36, 0.0, 3.6, 3.5, 2.9], "RPBE": [-4.23, 0.0, 0.7, -1.3, -2.7]}, {"step": "CO* → CO(g)", "times": "3", "rev-vdW-DF2": [2.26, 2.26, -7.7, -3.7, -0.9], "r²SCAN+rVV10": [2.42, 2.42, -9.4, -5.1, -2.1], "optB88-vdW": [2.2, 2.2, -7.1, -3.2, -0.5], "RPBE": [1.9, 1.9, -3.9, -0.5, 1.8], "log10_prefactor": 16.2}, {"step": "1/4 RuAl6(s) → 1/4 RuAl2(s) + Al*", "reaction_energy_eV": {"rev-vdW-DF2": -0.84, "r²SCAN+rVV10": -0.84, "optB88-vdW": -0.87, "RPBE": -0.59}}, {"step": "RuCl2(CO)3* + Al* → RuCl(CO)3* + AlCl*", "rev-vdW-DF2": [-1.09, 0.44, 8.4, 9.2, 9.8], "r²SCAN+rVV10": [-1.22, 0.59, 6.7, 7.8, 8.6], "optB88-vdW": [-1.07, 0.38, 9.0, 9.7, 10.2], "RPBE": [-1.23, 0.41, 8.7, 9.4, 10.0], "bonds_at_the_saddle": "Ru–Cl 2.67 Å, Cl–Al 2.85 Å", "log10_prefactor": 13.0}, {"step": "RuCl(CO)3* → Ru(CO)3* + Cl*", "rev-vdW-DF2": [0.15, 0.43, 9.0, 9.9, 10.5], "r²SCAN+rVV10": [0.18, 0.61, 7.1, 8.3, 9.1], "optB88-vdW": [0.14, 0.24, 11.0, 11.5, 11.9], "RPBE": [0.04, 0.04, 13.0, 13.1, 13.1], "bonds_at_the_saddle": "Ru–Cl 3.27 Å", "log10_prefactor": 13.6}, {"step": "AlCl* + H* → AlHCl*", "rev-vdW-DF2": [-0.06, 0.0, 13.0, 13.1, 13.1], "r²SCAN+rVV10": [-0.06, 0.0, 13.0, 13.1, 13.1], "optB88-vdW": [-0.08, 0.0, 13.0, 13.1, 13.1], "RPBE": [-0.09, 0.0, 13.0, 13.1, 13.1], "bonds_at_the_saddle": "Al–H 2.45 Å", "log10_prefactor": 13.1}, {"step": "AlHCl* + Cl* → AlHCl2*", "rev-vdW-DF2": [0.18, 0.32, 9.4, 10.0, 10.4], "r²SCAN+rVV10": [0.2, 0.34, 9.1, 9.7, 10.2], "optB88-vdW": [0.12, 0.29, 9.7, 10.2, 10.6], "RPBE": [0.09, 0.27, 9.9, 10.4, 10.7], "bonds_at_the_saddle": "Al–Cl 2.64 Å", "log10_prefactor": 12.7}, {"step": "AlHCl2* → AlHCl2(g)", "rev-vdW-DF2": [2.92, 2.92, -13.7, -8.5, -4.8], "r²SCAN+rVV10": [3.31, 3.31, -17.8, -11.9, -7.7], "optB88-vdW": [2.83, 2.83, -12.8, -7.7, -4.1], "RPBE": [2.13, 2.13, -5.3, -1.5, 1.1], "log10_prefactor": 17.2}]}, {"dose": "AlH3(N(CH3)3)", "sum": "1/4 RuAl2(s) + 7 AlH3(N(CH3)3)(g) + Ru(CO)3* → 5/4 RuAl6(s) + 7 N(CH3)3(g) + 10 H2(g) + 3 CO* + H*", "steps": [{"step": "AlH3(N(CH3)3)(g) → AlH3(N(CH3)3)*", "times": "7", "rev-vdW-DF2": [-3.71, 0.0, 4.9, 4.9, 4.9], "r²SCAN+rVV10": [-4.13, 0.0, 4.9, 4.9, 4.9], "optB88-vdW": [-3.58, 0.0, 4.9, 4.9, 4.9], "RPBE": [-2.74, 0.0, 4.9, 4.9, 4.9]}, {"step": "AlH3(N(CH3)3)* → AlH3* + N(CH3)3*", "times": "7", "rev-vdW-DF2": [0.11, 0.72, 6.9, 8.1, 9.0], "r²SCAN+rVV10": [0.08, 0.74, 6.6, 7.9, 8.8], "optB88-vdW": [0.15, 0.71, 6.9, 8.2, 9.0], "RPBE": [0.31, 0.67, 7.4, 8.5, 9.3], "bonds_at_the_saddle": "Al–N 3.63 Å", "log10_prefactor": 14.4}, {"step": "Ru(CO)3* → Ru(CO)2* + CO*", "rev-vdW-DF2": [-0.23, 0.09, 11.9, 12.0, 12.2], "r²SCAN+rVV10": [-0.16, 0.09, 11.8, 12.0, 12.1], "optB88-vdW": [-0.3, 0.06, 12.2, 12.3, 12.4], "RPBE": [-0.45, 0.07, 12.0, 12.1, 12.2], "bonds_at_the_saddle": "Ru–C 2.35 Å", "log10_prefactor": 12.8}, {"step": "N(CH3)3* → N(CH3)3(g)", "times": "7", "rev-vdW-DF2": [1.11, 1.11, 6.0, 7.9, 9.1], "r²SCAN+rVV10": [1.25, 1.25, 4.5, 6.6, 8.1], "optB88-vdW": [1.16, 1.16, 5.5, 7.4, 8.7], "RPBE": [0.13, 0.13, 13.0, 13.1, 13.1], "log10_prefactor": 17.7}, {"step": "Ru(CO)2* → Ru(CO)* + CO*", "rev-vdW-DF2": [0.37, 0.37, 9.3, 10.0, 10.5], "r²SCAN+rVV10": [0.47, 0.47, 8.8, 9.6, 10.2], "optB88-vdW": [0.3, 0.3, 10.0, 10.6, 11.0], "RPBE": [0.12, 0.19, 11.2, 11.6, 11.9], "bonds_at_the_saddle": "Ru–C 3.16 Å", "log10_prefactor": 13.3}, {"step": "AlH3* → AlH2* + H*", "times": "7", "rev-vdW-DF2": [0.04, 0.04, 12.3, 12.4, 12.6], "r²SCAN+rVV10": [0.02, 0.04, 12.6, 12.7, 12.8], "optB88-vdW": [0.05, 0.05, 12.2, 12.4, 12.5], "RPBE": [0.07, 0.07, 12.0, 12.2, 12.3], "bonds_at_the_saddle": "Al–H 2.45 Å", "log10_prefactor": 12.8}, {"step": "AlH2* → AlH* + H*", "times": "7", "rev-vdW-DF2": [-0.13, 0.06, 12.9, 13.0, 13.0], "r²SCAN+rVV10": [-0.18, 0.06, 12.8, 12.9, 13.0], "optB88-vdW": [-0.05, 0.07, 12.8, 12.9, 12.9], "RPBE": [0.01, 0.07, 12.8, 12.9, 13.0], "bonds_at_the_saddle": "Al–H 2.51 Å", "log10_prefactor": 13.5}, {"step": "Ru(CO)* → Ru* + CO*", "note": "Its lowest proposed path had no saddle. Any further barrier is the height of a pose on that path over the lowest one.", "rev-vdW-DF2": [-0.49, 0.0, 13.0, 13.1, 13.1], "r²SCAN+rVV10": [-0.41, 0.0, 13.0, 13.1, 13.1], "optB88-vdW": [-0.53, 0.0, 13.0, 13.1, 13.1], "RPBE": [-0.58, 0.0, 13.0, 13.1, 13.1], "log10_prefactor": 13.1}, {"step": "AlH* → Al* + H*", "times": "7", "rev-vdW-DF2": [-0.24, 0.02, 13.0, 13.1, 13.1], "r²SCAN+rVV10": [-0.27, 0.02, 13.0, 13.1, 13.1], "optB88-vdW": [-0.23, 0.03, 13.0, 13.1, 13.1], "RPBE": [-0.21, 0.02, 13.0, 13.1, 13.1], "bonds_at_the_saddle": "Al–H 2.25 Å", "log10_prefactor": 13.2}, {"step": "1/4 RuAl2(s) + Al* → 1/4 RuAl6(s)", "reaction_energy_eV": {"rev-vdW-DF2": 0.84, "r²SCAN+rVV10": 0.84, "optB88-vdW": 0.87, "RPBE": 0.59}}, {"step": "2 H* → H2*, with no saddle by assumption", "times": "10", "note": "Many starts of H2* fell apart as they relaxed on the learned potential PET-MAD, so the simulation lets it split and rejoin with no saddle, beside any path that has one. DFT didn't test that.", "reaction_energy_eV": {"rev-vdW-DF2": 0.52, "r²SCAN+rVV10": 0.66, "optB88-vdW": 0.5, "RPBE": 0.49}}, {"step": "H2* → H2(g)", "times": "10", "rev-vdW-DF2": [0.78, 0.78, 6.4, 7.8, 8.7], "r²SCAN+rVV10": [0.94, 0.94, 4.7, 6.4, 7.5], "optB88-vdW": [0.69, 0.69, 7.4, 8.6, 9.4], "RPBE": [0.56, 0.56, 8.7, 9.7, 10.4], "log10_prefactor": 14.7}, {"step": "Ru* → Ru(s)", "reaction_energy_eV": {"rev-vdW-DF2": -1.53, "r²SCAN+rVV10": -1.58, "optB88-vdW": -1.46, "RPBE": -1.42}}, {"step": "1/6 Ru(s) + Al* → 1/6 RuAl6(s)", "times": "6", "reaction_energy_eV": {"rev-vdW-DF2": 0.51, "r²SCAN+rVV10": 0.47, "optB88-vdW": 0.54, "RPBE": 0.26}}]}]}, "competing_reactions": {"fastest_steps_of_each_reactant_and_ligand": {"RuCl2(CO)3*": [{"step": "RuCl2(CO)3* → RuCl(CO)3* + Cl*, with no saddle by assumption", "note": "Many starts of RuCl2(CO)3* fell apart as they relaxed on the learned potential PET-MAD, so the simulation lets it split and rejoin with no saddle, beside any path that has one. DFT didn't test that.", "reaction_energy_eV": {"rev-vdW-DF2": -0.77, "r²SCAN+rVV10": -0.86, "optB88-vdW": -0.69, "RPBE": -0.5}}, {"step": "RuCl2(CO)3* → RuCl(CO)3* + Cl*", "rev-vdW-DF2": [-0.77, 0.1, 11.0, 11.2, 11.3], "r²SCAN+rVV10": [-0.86, 0.07, 11.4, 11.5, 11.5], "optB88-vdW": [-0.69, 0.14, 10.7, 10.9, 11.0], "RPBE": [-0.5, 0.13, 10.8, 11.0, 11.1], "bonds_at_the_saddle": "Ru–Cl 3.21 Å", "log10_prefactor": 12.1}, {"step": "RuCl2(CO)3* → RuCl2(CO)2* + CO*", "rev-vdW-DF2": [-0.78, 0.3, 9.9, 10.4, 10.8], "r²SCAN+rVV10": [-0.83, 0.33, 9.5, 10.1, 10.6], "optB88-vdW": [-0.76, 0.28, 10.0, 10.6, 10.9], "RPBE": [-0.75, 0.25, 10.4, 10.8, 11.2], "bonds_at_the_saddle": "Ru–C 2.65 Å", "log10_prefactor": 13.1}, {"step": "RuCl2(CO)3* → RuCl2(CO)3(g)", "rev-vdW-DF2": [4.9, 4.9, -32.5, -23.4, -17.1], "r²SCAN+rVV10": [5.56, 5.56, -39.5, -29.2, -22.0], "optB88-vdW": [4.66, 4.66, -29.9, -21.3, -15.3], "RPBE": [2.7, 2.7, -9.1, -4.1, -0.6], "log10_prefactor": 19.6}], "AlH3(N(CH3)3)*": [{"step": "AlH3(N(CH3)3)* → AlH2(N(CH3)3)* + H*", "rev-vdW-DF2": [-0.33, 0.07, 12.9, 13.0, 13.0], "r²SCAN+rVV10": [-0.51, 0.07, 12.8, 12.9, 13.0], "optB88-vdW": [-0.22, 0.09, 12.7, 12.8, 12.9], "RPBE": [-0.31, 0.08, 12.8, 12.9, 13.0], "bonds_at_the_saddle": "Al–H 2.48 Å", "log10_prefactor": 13.6}, {"step": "AlH3(N(CH3)3)* → AlH3* + N(CH3)3*", "values": "as above"}, {"step": "AlH3(N(CH3)3)* → AlH3(N(CH3)3)(g)", "rev-vdW-DF2": [3.71, 3.71, -21.8, -15.1, -10.4], "r²SCAN+rVV10": [4.13, 4.13, -26.4, -18.8, -13.6], "optB88-vdW": [3.58, 3.58, -20.4, -13.9, -9.4], "RPBE": [2.74, 2.74, -11.5, -6.5, -3.1], "log10_prefactor": 17.5}], "CO*": [{"step": "CO* → C* + O*", "rev-vdW-DF2": [-0.01, 1.72, -5.9, -2.8, -0.6], "r²SCAN+rVV10": [-0.24, 1.76, -6.2, -3.1, -0.8], "optB88-vdW": [0.01, 1.74, -6.1, -3.0, -0.8], "RPBE": [0.45, 2.13, -10.2, -6.3, -3.6], "bonds_at_the_saddle": "C–O 1.71 Å", "log10_prefactor": 12.4}, {"step": "CO* → CO(g)", "values": "as above"}], "N(CH3)3*": [{"step": "N(CH3)3* → CH3N(CH2)CH3* + H*", "rev-vdW-DF2": [-0.24, 0.6, 7.7, 8.6, 9.2], "r²SCAN+rVV10": [-0.4, 0.58, 7.8, 8.7, 9.3], "optB88-vdW": [-0.07, 0.71, 6.5, 7.6, 8.3], "RPBE": [-0.03, 0.77, 5.9, 7.1, 7.9], "bonds_at_the_saddle": "C–H 1.50 Å", "log10_prefactor": 13.8}, {"step": "N(CH3)3* → N(CH3)3(g)", "values": "as above"}]}, "the_precursor_alone": {"about": "One dose and purge of the precursor on the clean face at 400 °C, in rev-vdW-DF2's simulation.", "gases_given_off_less_taken_up_per_nm2": {"CO(g)": 85, "RuCl2(CO)3(g)": -26, "Cl2(g)": 13, "AlCl3(g)": 7.5, "[RuCl2(CO)3]2(g)": -1.1, "RuCl3(g)": 0.03}, "left_on_each_nm2": {"Cl*": 8.1}, "doubt": "For its gases to leave at 400 °C, the model's crowding has to weaken their binding: Cl2's by at least 2.3 eV. On a real face they may stay, or react in another way.", "one_of_its_routes": "RuCl2(CO)3(g) → Ru(s) + Cl2(g) + 3 CO(g)", "steps": [{"step": "RuCl2(CO)3(g) → RuCl2(CO)3*", "rev-vdW-DF2": [-4.9, 0.0, 1.3, 2.9, 3.6], "r²SCAN+rVV10": [-5.56, 0.0, 0.2, 2.0, 3.1], "optB88-vdW": [-4.66, 0.0, 0.9, 2.5, 3.5], "RPBE": [-2.7, 0.0, 3.7, 3.7, 3.6]}, {"step": "RuCl2(CO)3* → RuCl2(CO)2* + CO*", "values": "as above"}, {"step": "RuCl2(CO)2* → RuCl2(CO)* + CO*", "rev-vdW-DF2": [0.0, 0.32, 9.7, 10.3, 10.7], "r²SCAN+rVV10": [0.15, 0.42, 8.6, 9.3, 9.9], "optB88-vdW": [-0.1, 0.26, 10.3, 10.7, 11.1], "RPBE": [-0.29, 0.24, 10.5, 10.9, 11.3], "bonds_at_the_saddle": "Ru–O 2.73 Å", "log10_prefactor": 13.1}, {"step": "RuCl2(CO)* → RuCl2* + CO*", "rev-vdW-DF2": [-0.17, 0.34, 9.2, 9.8, 10.3], "r²SCAN+rVV10": [-0.09, 0.32, 9.4, 10.0, 10.4], "optB88-vdW": [-0.24, 0.33, 9.2, 9.9, 10.3], "RPBE": [-0.5, 0.23, 10.3, 10.7, 11.0], "bonds_at_the_saddle": "Ru–C 2.96 Å", "log10_prefactor": 12.8}, {"step": "RuCl2* → RuCl* + Cl*", "rev-vdW-DF2": [-0.27, 0.41, 8.0, 8.8, 9.3], "r²SCAN+rVV10": [-0.23, 0.38, 8.4, 9.1, 9.6], "optB88-vdW": [-0.25, 0.41, 8.1, 8.8, 9.4], "RPBE": [-0.36, 0.39, 8.3, 9.0, 9.5], "bonds_at_the_saddle": "Ru–Cl 3.33 Å", "log10_prefactor": 12.4}, {"step": "RuCl* → Ru* + Cl*", "rev-vdW-DF2": [0.26, 0.54, 6.6, 7.6, 8.3], "r²SCAN+rVV10": [0.22, 0.55, 6.5, 7.6, 8.3], "optB88-vdW": [0.29, 0.55, 6.6, 7.6, 8.3], "RPBE": [0.52, 0.76, 4.3, 5.7, 6.7], "bonds_at_the_saddle": "Ru–Cl 2.88 Å", "log10_prefactor": 12.4}, {"step": "CO* → CO(g)", "times": "3", "values": "as above"}, {"step": "2 Cl* → Cl2(g)", "note": "No minimum was found for Cl2*, whose pieces stand for it.", "rev-vdW-DF2": [4.57, 4.57, -32.3, -24.0, -18.1], "r²SCAN+rVV10": [5.01, 5.01, -37.1, -27.9, -21.5], "optB88-vdW": [4.54, 4.54, -32.1, -23.8, -18.0], "RPBE": [3.67, 3.67, -22.8, -16.1, -11.4], "log10_prefactor": 16.2}, {"step": "Ru* → Ru(s)", "values": "as above"}]}, "by_thermodynamics": {"about": "Each reactant's most favourable overall reaction by itself or with the film, whatever its rate, among the calculated solids and this network's gases, by rev-vdW-DF2's free energy at 300 °C.", "[RuCl2(CO)3]2": {"reaction": "16/3 RuAl(s) + [RuCl2(CO)3]2(g) → 2 Al2O3(s) + 4/3 AlCl3(s) + 22/3 Ru(s) + 6 C(s)", "electronic energy, and free energy at 200, 300 and 400 °C with each gas at 1 bar, in eV": {"rev-vdW-DF2": [-20.79, -18.27, -17.77, -17.25], "r²SCAN+rVV10": [-21.89, -19.38, -18.87, -18.35], "optB88-vdW": [-21.85, -19.33, -18.83, -18.31], "RPBE": [-14.06, -11.54, -11.04, -10.51]}, "agreement": "The functionals agree on the sign at 300 °C, where they differ by up to 7.83 eV, or 47% of its mean size."}, "AlH3(N(CH3)3)": {"reaction": "AlH3(N(CH3)3)(g) → AlN(s) + 3 CH4(g)", "electronic energy, and free energy at 200, 300 and 400 °C with each gas at 1 bar, in eV": {"rev-vdW-DF2": [-4.87, -5.97, -6.21, -6.44], "r²SCAN+rVV10": [-5.29, -6.39, -6.63, -6.86], "optB88-vdW": [-4.94, -6.04, -6.27, -6.5], "RPBE": [-4.98, -6.09, -6.32, -6.55]}, "agreement": "The functionals agree on the sign at 300 °C, where they differ by up to 0.42 eV, or 7% of its mean size."}}, "decomposition_in_the_gas": {"method": "Single points in Gaussian bases in our DFT code, on PBE0-D3(BJ) structures, for the single steps that a search with the learned potential OrbMol-v2 found likeliest. Saddles have transition-state theory's rates, and bonds that break without one a ceiling, from rejoining at every collision. The rates are for 10 Pa of the vapour in 100 Pa of N2, and are forward ones alone, so less is lost where the products rejoin. Surfaces, chains and routes of several steps aren't counted, and can be far faster. Against 5 measured rates of silanes' and aluminium alkyls' eliminations at high pressure, the rates were off by a mean factor of 18.1 in ωB97M-V, 19.8 in PBE0-D3(BJ) and 86.0 in r²SCAN-D4. As free-energy barriers, in ωB97M-V, 8 differences between them of over 0.2 eV (0.68 on average) were 29% off, and 100% had the right sign. So ωB97M-V missed our pass mark (tenfold, with differences under 50% off and 85% right in sign). No transition metal's rate was checked, nor the slowing at low pressure. These rates aren't in the simulation.", "[RuCl2(CO)3]2": {"fastest_at_400_°C": "Ru2Cl4(CO)6 → Ru2Cl4(CO)5 + CO", "doubts": ["Some of these results are doubtful; see the notes after them."], "log10 of a ceiling on the calculated channels' forward rate per second at 200, 300 and 400 °C": {"ωB97M-V": [6.9, 6.8, 6.8], "PBE0-D3(BJ)": [6.9, 6.8, 6.4], "r²SCAN-D4": [6.8, 6.8, 6.2], "ωB97M(2)": [6.9, 6.8, 6.8], "CCSD(T)": [6.9, 6.8, 6.8]}, "note": "The rate also counts the bridged molecule's own channels, which fade as it splits, so it can fall with temperature.", "notes_on_the_results": {"doubts": ["The splitting of Ru2Cl4(CO)6 isn't counted as decomposition. In ωB97M-V, under 0.1% of the formula units in 10 Pa are single RuCl2(CO)3 at 100 °C, and 6.03% at 400 °C. The total lacks their reactions with each other, and the oligomers' own channels, but for a neutral ligand's loss."]}}, "AlH3(N(CH3)3)": {"fastest_at_400_°C": "AlH3(N(CH3)3) → AlH3 + N(CH3)3", "log10 of a ceiling on the calculated channels' forward rate per second at 200, 300 and 400 °C": {"ωB97M-V": [2.3, 4.2, 5.3], "PBE0-D3(BJ)": [2.3, 4.2, 5.3], "r²SCAN-D4": [2.0, 4.1, 5.2], "ωB97M(2)": [2.2, 4.2, 5.3], "CCSD(T)": [2.1, 4.1, 5.3]}}}}, "simulated_growth": {"about": "Simulated every 25 °C. Growth is the metal's atoms a nm² in the last cycle, and counts from 0.15. It's unlimited, as in chemical vapour deposition, if it's over 30 or if a dose of the precursor by itself still deposits over a quarter as much after 200 to 1,900 s of it, on the shared steps, which lack any traps or routes that this cycle's add. That deposit may then still be changing, by tenfold or more. What one reactant deposits otherwise is named at about that share, and etching is a net loss of the metal. Such rates assume an endless supply of gas. Self-limited growth needn't be saturated, since the cycle may clear the residues that stop a reactant by itself. A window is where growth is self-limited, the metal's share of the deposit is within 9 at.% of the film's, the precursor doesn't go on depositing with its residues, and no foreign solid is named. One is named only if it's favoured at the end of every dose (in unlimited growth, of the precursor's), among the elements and the incomplete set of compounds, nearly all binary, that were calculated. The face also has to hold over one atom a nm² of each of its foreign elements, even if only in whole ligands, so a solid may be favoured within a window too. Of several, the one that gains most for each of its atoms is named, though another may be more stable. Where the cycles swing, and no solid passes that test in all of them, one that passes it in over half of them is named. All four functionals put every checked deposition from a halide, a carbonyl or RuO4 too far uphill, by about half of its enthalpy's mean size, so a lack of growth, or etching, may be false even where they agree.", "doubt": "Any metal from the precursor by itself grows at this compound face's rates, though it would soon cover the face, so such growth may be false. The precursor's carbon has no sink in the model's main runs, so any that stays shuts the face, and limits the growth by assumption. A lack of deposition by the precursor alone, or a window's upper end, is therefore no sign that it's stable. In the other limit, if its carbon can also become graphite with no barrier, which may be too easy, the precursor alone first goes on depositing at 300 °C in rev-vdW-DF2. Only bare C atoms and chains become graphite, so any other fragments can jam the face, and delay that by over 100 K. No calculated solid limits how fast AlHCl2 can leave, so that volatility is assumed. AlCl or RuCl3 (which is assumed to be as volatile as RuI3) leaves as fast as its vapour pressure in the model allows at 200 to 225 and 425 to 525 °C in rev-vdW-DF2; 300 to 625 °C in r²SCAN+rVV10; 150 to 225 and 425 to 500 °C in optB88-vdW. That rate is an upper bound, and the pressure can be several powers of ten off, so any etching, onset or end of growth there is unsure. At 275 to 300 °C in r²SCAN+rVV10; 50 °C in optB88-vdW the cycles don't settle, but swing, and their mean is given. Such swings need the model's uniform layer, and may not be real. In rev-vdW-DF2 at 100 to 400 °C a dose converts or removes nearly all of the main solid in the one layer within reach, so with a deeper reach it might go on.", "rev-vdW-DF2": {"outcomes": {"50 to 75 °C": "the cycles deposit an excess of the co-reactant's metal, with solid Al2O3 favoured; the co-reactant by itself, from the clean face, goes on depositing its own metal", "100 to 125 °C": "the cycles deposit an excess of the co-reactant's metal, off the film's composition, with solid Al2O3 favoured; a dose converts or removes nearly all of the main solid within reach, so the amounts may depend on that assumed depth; the co-reactant by itself, from the clean face, goes on depositing its own metal", "150 to 175 °C": "unlimited growth, off the film's composition, with solid C favoured; a dose converts or removes nearly all of the main solid within reach, so the amounts may depend on that assumed depth; the co-reactant by itself, from the clean face, goes on depositing its own metal", "200 to 225 °C": "the cycles deposit an excess of the co-reactant's metal, off the film's composition, with solid AlN favoured; a dose converts or removes nearly all of the main solid within reach, so the amounts may depend on that assumed depth; the co-reactant by itself, from the clean face, goes on depositing its own metal", "250 to 450 °C": "unlimited growth, off the film's composition, with solid C favoured; a dose converts or removes nearly all of the main solid within reach, so the amounts may depend on that assumed depth; the co-reactant by itself, from the clean face, goes on depositing its own metal", "475 to 650 °C": "unlimited growth, off the film's composition, with solid C favoured; the co-reactant by itself, from the clean face, goes on depositing its own metal"}, "°C": [100, 150, 200, 250, 300, 350, 400], "Ru in a cycle": [2.4, 50, 6.0, 48, 49, 50, 58], "Al in a cycle": [1000, 6100000, 2000000, 3900000, 7100000, 11000000, 11000000], "Ru from the precursor alone, with no sink for its carbon": [0, 0, 0, 0.017, 0.21, 1.9, 13], "Ru from the precursor alone, if its residues can form solids, and its carbon graphite, with no barrier": [0, 0, 0, 0.017, 0.21, 1.9, 13], "atoms from AlH3(N(CH3)3) alone, in one dose after a long exposure of the clean face": [3400000, 9800000, 11000000, 12000000, 12000000, 11000000, 11000000], "still_changing_in_the_last_cycle": "75 °C", "where_the_layer_swings_from_cycle_to_cycle_so_that_the_last_ones'_mean_is_given": "100 °C", "C left in broken ligands by its first dose": [0, 0, 0, 0, 0, 0, 0]}, "r²SCAN+rVV10": {"outcomes": {"50 °C": "the cycles deposit an excess of the co-reactant's metal, with solid Al2O3 favoured; the co-reactant by itself, from the clean face, goes on depositing its own metal", "75 °C": "no growth of RuAl, with solid Al2O3 favoured; the co-reactant by itself, from the clean face, goes on depositing its own metal", "100 to 125 °C": "growth, off the film's composition, with solid Al2O3 favoured; the co-reactant by itself, from the clean face, goes on depositing its own metal", "150 to 175 °C": "the cycles deposit an excess of the co-reactant's metal, off the film's composition, with solid Al2O3 favoured; a dose converts or removes nearly all of the main solid within reach, so the amounts may depend on that assumed depth; the co-reactant by itself, from the clean face, goes on depositing its own metal", "200 °C": "unlimited growth, off the film's composition, with solid C favoured; a dose converts or removes nearly all of the main solid within reach, so the amounts may depend on that assumed depth; the co-reactant by itself, from the clean face, goes on depositing its own metal", "225 °C": "unlimited growth, off the film's composition; a dose converts or removes nearly all of the main solid within reach, so the amounts may depend on that assumed depth; the co-reactant by itself, from the clean face, goes on depositing its own metal", "250 to 275 °C": "unlimited growth, off the film's composition, with solid C favoured; a dose converts or removes nearly all of the main solid within reach, so the amounts may depend on that assumed depth; the co-reactant by itself, from the clean face, goes on depositing its own metal", "300 to 350 °C": "the cycles deposit an excess of the co-reactant's metal, off the film's composition, with solid C favoured; a dose converts or removes nearly all of the main solid within reach, so the amounts may depend on that assumed depth; the co-reactant by itself, from the clean face, goes on depositing its own metal", "375 to 500 °C": "unlimited growth, off the film's composition, with solid C favoured; a dose converts or removes nearly all of the main solid within reach, so the amounts may depend on that assumed depth; the co-reactant by itself, from the clean face, goes on depositing its own metal", "525 to 650 °C": "unlimited growth, off the film's composition, with solid C favoured; the co-reactant by itself, from the clean face, goes on depositing its own metal"}, "°C": [100, 150, 200, 250, 300, 350, 400], "Ru in a cycle": [0.3, 4.6, 47, 52, 1.4, 4.2, 52], "Al in a cycle": [0.48, 66, 100, 8100000, 190000, 2100000, 2100000], "Ru from the precursor alone, with no sink for its carbon": [0.021, 0, 0, 0, 0.01, 0.12, 1.0], "Ru from the precursor alone, if its residues can form solids, and its carbon graphite, with no barrier": [0.021, 0, 0, 0, 0.01, 0.12, 1.0], "atoms from AlH3(N(CH3)3) alone, in one dose after a long exposure of the clean face": [2100000, 9100000, 11000000, 12000000, 12000000, 11000000, 11000000], "where_the_layer_swings_from_cycle_to_cycle_so_that_the_last_ones'_mean_is_given": "275 to 300 °C", "C left in broken ligands by its first dose": [0, 0, 0, 0, 0, 0, 0], "at_75_°C_where_the_cycles_give_no_growth": {"left_on_each_nm2": {"Al*": 14, "H*": 7.3, "AlH2Cl*": 6.4, "AlHCl*": 3.1}, "most_limiting_step": "CO* → CO(g), in the dose and purge of [RuCl2(CO)3]2. Its barrier on the bare face is 2.42 eV. Made ten times faster both ways, it raises the growth a few cycles later from 0.0053 to 0.029, the most of 12 tried that pile up no residue. Over the last 20 of 200 more cycles the mean growth is 0.056 with that haste, and 0.0054 without."}}, "optB88-vdW": {"outcomes": {"50 to 100 °C": "the cycles deposit an excess of the co-reactant's metal, off the film's composition, with solid Al2O3 favoured; a dose converts or removes nearly all of the main solid within reach, so the amounts may depend on that assumed depth; the co-reactant by itself, from the clean face, goes on depositing its own metal", "125 °C": "unlimited growth, off the film's composition, with solid C favoured; a dose converts or removes nearly all of the main solid within reach, so the amounts may depend on that assumed depth; the co-reactant by itself, from the clean face, goes on depositing its own metal", "150 °C": "unlimited growth, off the film's composition; a dose converts or removes nearly all of the main solid within reach, so the amounts may depend on that assumed depth; the co-reactant by itself, from the clean face, goes on depositing its own metal", "175 °C": "growth, off the film's composition, with solid Al4C3 favoured; a dose converts or removes nearly all of the main solid within reach, so the amounts may depend on that assumed depth; the co-reactant by itself, from the clean face, goes on depositing its own metal", "200 °C": "the cycles deposit an excess of the co-reactant's metal, off the film's composition, with solid Al4C3 favoured; a dose converts or removes nearly all of the main solid within reach, so the amounts may depend on that assumed depth; the co-reactant by itself, from the clean face, goes on depositing its own metal", "225 to 500 °C": "unlimited growth, off the film's composition, with solid C favoured; a dose converts or removes nearly all of the main solid within reach, so the amounts may depend on that assumed depth; the co-reactant by itself, from the clean face, goes on depositing its own metal", "525 to 650 °C": "unlimited growth, off the film's composition, with solid C favoured; the co-reactant by itself, from the clean face, goes on depositing its own metal"}, "°C": [100, 150, 200, 250, 300, 350, 400], "Ru in a cycle": [10, 45, 3.6, 48, 48, 48, 50], "Al in a cycle": [860000, 100, 15000, 810000, 9900000, 11000000, 11000000], "Ru from the precursor alone, with no sink for its carbon": [0, 0, 0, 0, 0.051, 0.46, 3.4], "Ru from the precursor alone, if its residues can form solids, and its carbon graphite, with no barrier": [0, 0, 0, 0, 0.051, 0.46, 3.4], "atoms from AlH3(N(CH3)3) alone, in one dose after a long exposure of the clean face": [4600000, 13000000, 13000000, 12000000, 12000000, 11000000, 11000000], "still_changing_in_the_last_cycle": "175 °C", "where_the_layer_swings_from_cycle_to_cycle_so_that_the_last_ones'_mean_is_given": "50 to 75 °C", "C left in broken ligands by its first dose": [0, 0, 0, 0, 0, 0, 0]}, "RPBE": {"outcomes": {"50 °C": "growth, off the film's composition, with solid Al2O3 favoured; the co-reactant by itself, from the clean face, goes on depositing its own metal", "75 °C": "growth, off the film's composition, with solid Al2O3 favoured; a dose converts or removes nearly all of the main solid within reach, so the amounts may depend on that assumed depth; the co-reactant by itself, from the clean face, goes on depositing its own metal", "100 °C": "unlimited growth, off the film's composition, with solid C favoured; a dose converts or removes nearly all of the main solid within reach, so the amounts may depend on that assumed depth; the co-reactant by itself, from the clean face, goes on depositing its own metal", "125 to 200 °C": "unlimited growth, off the film's composition; a dose converts or removes nearly all of the main solid within reach, so the amounts may depend on that assumed depth; the co-reactant by itself, from the clean face, goes on depositing its own metal", "225 to 500 °C": "unlimited growth, off the film's composition, with solid C favoured; a dose converts or removes nearly all of the main solid within reach, so the amounts may depend on that assumed depth; the co-reactant by itself, from the clean face, goes on depositing its own metal", "525 to 650 °C": "unlimited growth, off the film's composition, with solid C favoured; the co-reactant by itself, from the clean face, goes on depositing its own metal"}, "°C": [100, 150, 200, 250, 300, 350, 400], "Ru in a cycle": [36, 48, 49, 48, 46, 45, 48], "Al in a cycle": [1400, 5400, 120000, 2000000, 10000000, 11000000, 11000000], "Ru from the precursor alone, with no sink for its carbon": [0, 0.0086, 0.042, 0.16, 0.55, 2.4, 8.1], "Ru from the precursor alone, if its residues can form solids, and its carbon graphite, with no barrier": [0, 0.0086, 0.042, 0.16, 0.55, 2.4, 8.1], "atoms from AlH3(N(CH3)3) alone, in one dose after a long exposure of the clean face": [1500, 27000, 300000, 2300000, 12000000, 11000000, 11000000], "C left in broken ligands by its first dose": [0, 0, 0, 0, 0, 0, 0]}, "rev-vdW-DF2, if every adsorbate crowds every other": {"50 to 200 °C": "the cycles deposit an excess of the co-reactant's metal; the co-reactant by itself, from the clean face, goes on depositing its own metal", "225 to 250 °C": "the cycles deposit an excess of the co-reactant's metal, off the film's composition; the co-reactant by itself, from the clean face, goes on depositing its own metal", "275 °C": "the cycles deposit an excess of the co-reactant's metal, off the film's composition; a dose converts or removes nearly all of the main solid within reach, so the amounts may depend on that assumed depth; the co-reactant by itself, from the clean face, goes on depositing its own metal", "300 to 500 °C": "unlimited growth, off the film's composition; a dose converts or removes nearly all of the main solid within reach, so the amounts may depend on that assumed depth; the co-reactant by itself, from the clean face, goes on depositing its own metal", "525 to 650 °C": "unlimited growth, off the film's composition; the co-reactant by itself, from the clean face, goes on depositing its own metal"}, "rev-vdW-DF2, if a metal atom can join or leave the film with one halogen, as at a kink": {"50 °C": "the cycles deposit an excess of the co-reactant's metal, with solid Al2O3 favoured; the co-reactant by itself, from the clean face, goes on depositing its own metal", "75 °C": "growth, off the film's composition, with solid Al2O3 favoured; the co-reactant by itself, from the clean face, goes on depositing its own metal", "100 to 125 °C": "the cycles deposit an excess of the co-reactant's metal, off the film's composition, with solid Al2O3 favoured; a dose converts or removes nearly all of the main solid within reach, so the amounts may depend on that assumed depth; the co-reactant by itself, from the clean face, goes on depositing its own metal", "150 to 175 °C": "unlimited growth, off the film's composition, with solid C favoured; a dose converts or removes nearly all of the main solid within reach, so the amounts may depend on that assumed depth; the co-reactant by itself, from the clean face, goes on depositing its own metal", "200 to 225 °C": "the cycles deposit an excess of the co-reactant's metal, off the film's composition, with solid AlN favoured; a dose converts or removes nearly all of the main solid within reach, so the amounts may depend on that assumed depth; the co-reactant by itself, from the clean face, goes on depositing its own metal", "250 to 450 °C": "unlimited growth, off the film's composition, with solid C favoured; a dose converts or removes nearly all of the main solid within reach, so the amounts may depend on that assumed depth; the co-reactant by itself, from the clean face, goes on depositing its own metal", "475 to 650 °C": "unlimited growth, off the film's composition, with solid C favoured; the co-reactant by itself, from the clean face, goes on depositing its own metal"}}, "one_simulated_cycle": {"about": "The mean of the last 40 of the 100 cycles, which swing, of rev-vdW-DF2's simulation at 100 °C, on each nm². Only the largest amounts are given.", "doses": [{"dose": "[RuCl2(CO)3]2", "gases_given_off_less_taken_up": {"CO(g)": 7.0, "AlHCl2(g)": 2.4, "[RuCl2(CO)3]2(g)": -1.2, "H2(g)": 0.092}, "left_after_its_purge": {"Al*": 14, "AlH2Cl*": 6.3, "H*": 6.1, "AlHCl*": 3.0, "CO*": 2.6, "Ru(CO)3*": 1.9}, "change_in_solids": {"Al(s)": -4.0, "RuAl2(s)": 1.6, "RuAl6(s)": -0.15, "Ru4Al13(s)": -0.022}}, {"dose": "AlH3(N(CH3)3)", "gases_given_off_less_taken_up": {"H2(g)": 1500, "N(CH3)3(g)": 1000, "AlH3(N(CH3)3)(g)": -1000, "CO(g)": 0.27, "AlHCl2(g)": 0.0092}, "left_after_its_purge": {"Al*": 14, "AlH2Cl*": 7.4, "H*": 7.3, "CO*": 5.6, "AlHCl*": 2.3, "Ru(CO)3*": 0.84}, "change_in_solids": {"Al(s)": 1000, "RuAl6(s)": 2.4, "RuAl2(s)": -1.6, "Ru4Al13(s)": 0.071}}]}, "simulated_window_up_to_400_°C": {"rev-vdW-DF2": "none", "r²SCAN+rVV10": "none", "optB88-vdW": "none", "RPBE": "none", "agreement": "No functional has one.", "rev-vdW-DF2, if every adsorbate crowds every other": "none", "rev-vdW-DF2, if a metal atom can join or leave the film with one halogen, as at a kink": "none"}}